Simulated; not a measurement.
{"property": "core-level binding energies and their shifts (XPS)", "surface": "Mo(110), with half a layer of O in threefold hollows (2×1)", "species": "AlEt3 (triethylaluminium), adsorbed whole. Its Al is bonded to 1 O of the surface; 1 of its H is bonded to 1 Mo of the surface; 1 of its C is bonded to 1 Mo of the surface.", "structure_from": "r²SCAN+rVV10 in our DFT code relaxed it, after a search with a learned potential. It's the lowest structure found in which the adsorbate stays whole, but the search also met a lower product of a reaction. In that functional it lies at -1.83 eV from the clean slab and the free adsorbate.", "series": ["Core levels after adsorption of compounds of Al on Mo(110), with half a layer of O in threefold hollows (2×1), changing the ligands", "Core levels after adsorption of AlEt3 on metals with adsorbed O, changing the metal, with its usual cover of O", "Core levels after adsorption of AlEt3 on the metals, nitrides and oxides that meet in selective deposition, changing the surface"], "slab": "The slab was cut from the bulk crystal, with 4 atomic layers. The lowest 2 are held at the bulk's places. Here its cell has 64 Mo, 8 O, Al, 6 C and 15 H in all, on 1.12 nm², which makes 0.89 of the added species per nm². The pattern of O is borrowed from W(110).", "definition": "A binding energy is the energy that takes one electron out of that atom's core shell, with the other electrons relaxed and the nuclei held, as in the main line of an X-ray photoelectron spectrum (XPS). It counts from the Fermi level. For a shift from a gas, the clean face's work function is added. A shift is this line less the other, so that a positive one is a higher binding energy. Its initial-state part is the change in the depth of the shell's Kohn–Sham level without a hole, and its final-state part is the rest, which is negative where the hole is better screened. Satellites, multiplets and vibrations are left out.", "method": "Plane-wave PAW DFT in VASP 6.6.1, in r²SCAN, RPBE and PBEsol, all on that one structure, with a cutoff of 450 eV, real-space projectors, Gaussian smearing of 0.15 eV, a Γ-centred 3×3 mesh, and the Coulomb kernel cut off across the vacuum. The PAW files are Mo_sv, O, Al_GW, C and H. Each energy is the difference of two self-consistent total energies, with and without the hole (ΔSCF). The hole is spherical and has no spin, and the rest of the core is frozen. The runs have no spin. The electron goes to the Fermi level. Our own classical correction, for a charge and its mirror image with the calculated dipole, takes out the repulsion of the hole's periodic images. Charges are Bader's, from critic2, and count the hole's own. They're only a rough guide to a shift, since a hole makes its atom's basin swell, and the border between two atoms of one element moves easily. So a species' gain of Bader electrons overstates what the hole draws from the slab, most of all where its atom is bonded to the surface. A bond here is a distance within about 0.4 Å of the sum of two covalent radii.", "scale": "The calculation gives only differences, so each functional is made to match one measured line of each element, which no shift depends on: Al 2p3/2 at 72.7 eV from the Fermi level in aluminium (as given by Preobrajenski et al., 2021); C 1s at 290.84 eV in CH4 gas (as given by Wang and Chong, 2025); Mo 3d5/2 at 227.9 eV from the Fermi level in molybdenum (as given by the X-Ray Data Booklet); O 1s at 539.9 eV in H2O gas (as given by Ozaki et al., 2016).", "known_errors": "Our lab check was on faces of metals, clean and with atoms or small molecules. r²SCAN missed 19 measured shifts of the substrate's own top atoms by 0.07 eV on average, or 20% of their mean size (RPBE by 0.06 eV and PBEsol by 0.06 eV), and by 0.1 at most, and had the right sign in 15 of the 15 of 0.2 eV or more. It missed 34 binding energies by 0.20 eV on average, or 0.05% (RPBE by 0.26 eV and PBEsol by 0.27 eV), and by 0.7 at most. In a change of those from one species or surface to another it missed by 0.29 eV, or 23% of the changes' mean size. That met our own marks. It had no case like this one, with such a species on this sort of substrate, so these values' errors may be larger. The scale of Al is set in a metallic crystal, and carries over to other materials less well. On such scales r²SCAN's binding energies of gases were off from measurements by -0.1 to +0.1 eV for Sn, -1.2 to -0.3 eV for Ti, -1.1 to -0.3 eV for Cr, +0.3 to +0.4 eV for Fe and +0.2 to +0.9 eV for Co (at most 0.3%), and no other element was tested. A distance between such a line and another element's has that error too, and shifts between like compounds should be surer. On the molecules by which we chose the PAW files, r²SCAN's shifts differed on average from those of all-electron PySCF, whose whole core relaxes, by 0.15 eV for Al (6%; 6 molecules; 0.09 eV in the final-state part alone), 0.05 eV for C (1%; 10 molecules; 0.03 eV in the final-state part alone), 0.17 eV for Mo (3%; 4 molecules; 0.04 eV in the final-state part alone) and 0.03 eV for O (2%; 8 molecules; 0.05 eV in the final-state part alone). In tests on Al, Cu or Ru, a line moved by 0.02 eV on average and 0.07 at most with the holes twice as far apart, at the same coverage (6 holes, in PBEsol); by 0.01 eV on average and 0.02 at most with a finer k-mesh (6 holes, in PBEsol); by 0.04 eV on average and 0.14 at most with a cutoff of 600 eV and exact projectors (6 holes, in r²SCAN). At the top of a tall species the holes' distance moved one by 0.11 eV. No thicker slab of a metal was tested. No shift of a surface species from a free molecule was checked against measurements, and such a one also has the error of the face's vacuum level. The lines are for this coverage, and include the field of the species in the other cells. In three PBEsol tests outside metals, a quarter of the coverage moved a line by 0.14 to 0.37 eV, or 14 to 27% of the species' change to the vacuum level. A line also depends on its structure: bonds 0.02 Å shorter moved one molecule's Hf 4f by 0.22 eV.", "substrate": {"about": "Its own lines are of a hole in a supercell of 64 atoms of the bulk crystal, at the slab's calculated lattice. The scales' crystals have lattices of their own, so even a pure metal's line can differ a little from the one that sets its scale.", "binding_energy_eV": {"Mo 3d5/2": {"r²SCAN": 227.9, "RPBE": 227.9, "PBEsol": 227.9}}, "clean_face's_work_function_eV": {"r²SCAN": 5.09, "RPBE": 4.9, "PBEsol": 5.16}, "work_function_with_the_species_in_r²SCAN_eV": 4.6}, "lines": [{"line": "Al 2p3/2", "atom": "Al1", "which_is": "Al in AlEt3, bonded to 3 C, and to O of the surface", "atoms_like_it_with_itself": 1, "bond_lengths_ang": {"C": [1.97, 2.03, 2.06], "surface O": [1.86]}, "height_over_the_clean_face's_outermost_heavy_atom_ang": 1.5, "binding_energy_eV": {"r²SCAN": 72.54, "RPBE": 72.57, "PBEsol": 72.46}, "shifts": [{"from": "free AlEt3's Al bonded to 3 C", "eV": {"r²SCAN": -1.27, "RPBE": -1.37, "PBEsol": -1.26}, "initial-state_part_in_r²SCAN_eV": 1.07, "final-state_part_in_r²SCAN_eV": -2.34}], "in_r²SCAN": {"bader_charge_without_and_with_the_hole_e": [2.31, 2.35], "species'_gain_of_bader_electrons_with_the_hole": 0.56, "correction_for_the_hole's_images_already_included_eV": -0.04}}, {"line": "C 1s", "atom": "C2", "which_is": "C in AlEt3, bonded to 2 H, C and Al, and to Mo of the surface", "atoms_like_it_with_itself": 1, "bond_lengths_ang": {"H": [1.1, 1.14], "C": [1.53], "Al": [2.06], "surface Mo": [2.57]}, "height_over_the_clean_face's_outermost_heavy_atom_ang": 1.5, "binding_energy_eV": {"r²SCAN": 283.22, "RPBE": 283.28, "PBEsol": 283.36}, "shifts": [{"from": "free AlEt3's C bonded to 2 H, C and Al", "eV": {"r²SCAN": -1.05, "RPBE": -1.15, "PBEsol": -0.97}, "initial-state_part_in_r²SCAN_eV": 1.84, "final-state_part_in_r²SCAN_eV": -2.89}], "in_r²SCAN": {"bader_charge_without_and_with_the_hole_e": [-0.64, -1.31], "species'_gain_of_bader_electrons_with_the_hole": 0.52, "correction_for_the_hole's_images_already_included_eV": -0.02}}, {"line": "C 1s", "atom": "C3", "which_is": "C in AlEt3, bonded to 2 H, C and Al", "atoms_like_it_with_itself": 1, "bond_lengths_ang": {"H": [1.1, 1.1], "C": [1.53], "Al": [1.97]}, "height_over_the_clean_face's_outermost_heavy_atom_ang": 3.0, "binding_energy_eV": {"r²SCAN": 283.17, "RPBE": 283.28, "PBEsol": 283.3}, "shifts": [{"from": "free AlEt3's C bonded to 2 H, C and Al", "eV": {"r²SCAN": -1.1, "RPBE": -1.15, "PBEsol": -1.02}, "initial-state_part_in_r²SCAN_eV": 0.5, "final-state_part_in_r²SCAN_eV": -1.6}], "in_r²SCAN": {"bader_charge_without_and_with_the_hole_e": [-0.64, -1.28], "species'_gain_of_bader_electrons_with_the_hole": 0.38, "correction_for_the_hole's_images_already_included_eV": -0.2}}, {"line": "C 1s", "atom": "C4", "which_is": "C in AlEt3, bonded to 2 H, C and Al", "atoms_like_it_with_itself": 1, "bond_lengths_ang": {"H": [1.1, 1.12], "C": [1.53], "Al": [2.03]}, "height_over_the_clean_face's_outermost_heavy_atom_ang": 1.6, "binding_energy_eV": {"r²SCAN": 283.0, "RPBE": 283.07, "PBEsol": 283.14}, "shifts": [{"from": "free AlEt3's C bonded to 2 H, C and Al", "eV": {"r²SCAN": -1.27, "RPBE": -1.36, "PBEsol": -1.18}, "initial-state_part_in_r²SCAN_eV": 1.41, "final-state_part_in_r²SCAN_eV": -2.68}], "in_r²SCAN": {"bader_charge_without_and_with_the_hole_e": [-0.69, -1.31], "species'_gain_of_bader_electrons_with_the_hole": 0.47, "correction_for_the_hole's_images_already_included_eV": -0.03}}, {"line": "C 1s", "atom": "C5", "which_is": "C in AlEt3, bonded to 3 H and C", "atoms_like_it_with_itself": 1, "bond_lengths_ang": {"H": [1.09, 1.09, 1.1], "C": [1.53]}, "height_over_the_clean_face's_outermost_heavy_atom_ang": 2.9, "binding_energy_eV": {"r²SCAN": 284.22, "RPBE": 284.31, "PBEsol": 284.23}, "shifts": [{"from": "free AlEt3's C bonded to 3 H and C", "eV": {"r²SCAN": -1.03, "RPBE": -1.09, "PBEsol": -0.98}, "initial-state_part_in_r²SCAN_eV": 0.57, "final-state_part_in_r²SCAN_eV": -1.6}], "in_r²SCAN": {"bader_charge_without_and_with_the_hole_e": [-0.01, -1.09], "species'_gain_of_bader_electrons_with_the_hole": 0.33, "correction_for_the_hole's_images_already_included_eV": -0.2}}, {"line": "C 1s", "atom": "C6", "which_is": "C in AlEt3, bonded to 3 H and C", "atoms_like_it_with_itself": 2, "bond_lengths_ang": {"H": [1.09, 1.09, 1.1], "C": [1.53]}, "height_over_the_clean_face's_outermost_heavy_atom_ang": 2.5, "binding_energy_eV": {"r²SCAN": 284.22, "RPBE": 284.29, "PBEsol": 284.24}, "shifts": [{"from": "free AlEt3's C bonded to 3 H and C", "eV": {"r²SCAN": -1.03, "RPBE": -1.11, "PBEsol": -0.98}, "initial-state_part_in_r²SCAN_eV": 0.92, "final-state_part_in_r²SCAN_eV": -1.95}], "in_r²SCAN": {"bader_charge_without_and_with_the_hole_e": [0.01, -1.1], "species'_gain_of_bader_electrons_with_the_hole": 0.41, "correction_for_the_hole's_images_already_included_eV": -0.1}}, {"line": "Mo 3d5/2", "atom": "Mo7", "which_is": "surface Mo bonded to H, O and 10 Mo, and to C of the species", "atoms_like_it_with_itself": 1, "bond_lengths_ang": {"H": [2.01], "O": [2.14], "Mo": "2.61 to 3.24", "species C": [2.57]}, "height_over_the_clean_face's_outermost_heavy_atom_ang": -1.0, "binding_energy_eV": {"r²SCAN": 228.14, "RPBE": 228.09, "PBEsol": 228.1}, "shifts": [{"from": "the substrate's own line", "eV": {"r²SCAN": 0.24, "RPBE": 0.19, "PBEsol": 0.2}, "initial-state_part_in_r²SCAN_eV": 0.41, "final-state_part_in_r²SCAN_eV": -0.17}], "in_r²SCAN": {"bader_charge_without_and_with_the_hole_e": [0.46, 0.02], "correction_for_the_hole's_images_already_included_eV": 0.0}}, {"line": "O 1s", "atom": "O8", "which_is": "surface O bonded to 3 Mo, and to Al of the species", "atoms_like_it_with_itself": 1, "bond_lengths_ang": {"Mo": [2.06, 2.09, 2.2], "species Al": [1.86]}, "height_over_the_clean_face's_outermost_heavy_atom_ang": 0.1, "binding_energy_eV": {"r²SCAN": 530.75, "RPBE": 530.77, "PBEsol": 531.0}, "in_r²SCAN": {"bader_charge_without_and_with_the_hole_e": [-1.32, -0.87], "correction_for_the_hole's_images_already_included_eV": 0.0}}], "agreement_of_the_functionals": {"shifts_whose_sign_they_agree_on": 7, "shifts_whose_sign_they_disagree_on": 0, "their_mean_span": "0.13 eV, or 13% of the shifts' mean size"}, "clean_face's_top_atoms'_binding_energies_in_r²SCAN_eV": ["O bonded to 3 Mo, 0.0 Å deep: 530.12", "Mo bonded to 2 O and 10 Mo, 1.1 Å deep: 228.29", "Mo bonded to O and 10 Mo, 1.2 Å deep: 228.05", "Mo bonded to 14 Mo, 3.4 Å deep: 228.01"], "structure": {"about": "In Å, with z along the outward normal. The atoms with lines are numbered, and the rest of the species and the slab's nearest atoms follow.", "cell_ang": [[10.891, 0.0, 0.0], [-3.63, 10.268, 0.0], [0.0, 0.0, 22.0]], "atoms": ["Al1 0.00 0.00 0.00", "C2 -1.70 1.17 -0.04", "C3 1.17 0.45 1.52", "C4 -0.59 -1.94 0.05", "C5 2.55 -0.19 1.38", "C6 -1.52 2.35 0.92", "Mo7 -1.25 1.34 -2.56", "O8 1.15 -0.23 -1.45", "H -2.46 2.89 1.06", "H -1.20 2.00 1.90", "H -0.78 3.05 0.56", "H -2.33 1.62 -0.88", "H -2.45 0.46 0.34", "H 3.09 0.20 0.50", "H 3.19 0.00 2.25", "H 2.49 -1.28 1.25", "H 0.70 0.14 2.46", "H 1.27 1.54 1.59", "C -1.76 -2.09 1.02", "H -1.60 -1.48 1.92", "H -2.70 -1.78 0.58", "H -1.88 -3.13 1.35", "H -0.76 -2.67 -0.79", "H 0.35 -2.34 0.47", "Mo 1.64 1.33 -2.71", "Mo 2.51 -1.26 -2.64", "O 0.35 2.30 -1.51", "Mo -0.40 -1.26 -2.61", "Mo -3.86 1.27 -2.67", "O -3.47 -2.94 -1.55", "Mo 0.58 -3.77 -2.72", "Mo -2.04 -3.88 -2.68", "O 1.98 -2.90 -1.52", "O -0.72 4.80 -1.54", "Mo -2.03 0.05 -4.89", "Mo -2.13 3.96 -2.73", "O -4.37 -0.37 -1.54", "Mo -0.22 2.62 -4.86", "O -5.25 2.22 -1.54", "Mo -2.94 2.60 -4.90", "Mo -2.96 -1.31 -2.67", "Mo 0.71 3.88 -2.68", "Mo 0.67 0.06 -4.84", "O -2.54 -5.49 -1.54"]}, "run_times": ["the ground state of a slab in VASP, in PBEsol and then RPBE and then r²SCAN (94 atoms): 2,626 s on 16 vCPUs (AMD EPYC).", "a core hole of a slab in VASP, in PBEsol and then RPBE and then r²SCAN, 8 runs (94 atoms): 2,391 to 4,778 s each on 16 vCPUs (AMD EPYC, Intel Xeon)."]}